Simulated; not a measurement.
{"formula": "SbAs", "space_group": "C2/m", "property": "plasma frequency and Fermi velocity", "method": {"name": "r²SCAN+rVV10", "program": "The DFT code and BoltzTraP2 26.3.1", "known_error": "In our tests on 28 metals, its plasma frequencies missed the measured ones by 13% in the median and were mostly too high, most of all in the magnets Fe and FeSn, at 1.7 and 2.6 times the measured."}, "notes": ["BoltzTraP2 interpolated the bands from 10704 irreducible k-points. The sums over the Fermi surface are at 300 K, without spin–orbit coupling. The plasma frequency is Drude's, unscreened. All electrons are taken to have one mean free path λ, which isn't calculated. Correlations that make electrons heavier are left out."], "caution": "Some of these results are doubtful; see the notes after them.", "structure": {"cell": {"a": 11.753, "b": 3.977, "c": 4.683, "beta": 91.81}, "sites": [["Sb", "4i", 0.1198, 0, 0.0861], ["As", "4i", 0.3969, 0, 0.5321]], "relaxed_in": "r²SCAN+rVV10", "starting_structure": "a calculated one from the Alexandria database"}, "values": {"plasma_frequency_eV": 1.17, "rms_fermi_velocity_1e5_m_per_s": 5.66, "resistivity_times_mean_free_path_1e-16_ohm_m2": 214, "lowest_plasma_frequency_eV": 0.98, "highest_plasma_frequency_eV": 1.32, "resistivity_times_mean_free_path_along_best_axis_1e-16_ohm_m2": 176, "resistivity_times_mean_free_path_along_worst_axis_1e-16_ohm_m2": 287}, "ground_state": {"method": "r²SCAN+rVV10", "program": "dft", "energy_above_hull_meV_per_atom": 28, "magnetic_order": "none"}, "notes_on_the_results": {"notes": ["The plasma frequency is 1.32 eV at 16° from a, 1.18 at 16° from the normal to the ab plane and 0.98 along b, with a root mean square of 1.17. On their own k-mesh, these sums have 0.044 states per eV and atom at the Fermi level.", "The resistivity times λ is 176 × 10⁻¹⁶ Ω m² at 14° from a, 205 at 14° from the normal to the ab plane and 287 along b, with a harmonic mean of 214.", "In this method it has few carriers, whose number rests on a slight overlap of the bands, so these figures are only rough.", "The remaining notes are on the crystal's structure and ground state.", "The crystal lies 28 meV per atom above another structure of this formula, one from the Materials Project in space group R3m."]}, "run_times": {"this_property": ["r²SCAN+rVV10 single point with band energies (4 atoms, 400 k-points, bands at 189 k-points): 17 s on 4 vCPUs (Intel Xeon).", "r²SCAN+rVV10 single point with band energies, 10 runs (4 atoms, 400 k-points): from 4 s (bands at 320 k-points) to 56 s (bands at 3,568 k-points) on 16 vCPUs, summing to 2.9 min.", "BoltzTraP2, band interpolation and Boltzmann transport, 3 runs (4 atoms, 2 bands): from 4 s (189 irreducible k-points) to 10 s (1,357 irreducible k-points) on 4 vCPUs (AMD EPYC), summing to 18 s.", "BoltzTraP2, band interpolation and Boltzmann transport, 2 runs (4 atoms, 2 bands): 23 s (3,757 irreducible k-points) and 4.1 min (10,704 irreducible k-points) on 32 vCPUs (AMD EPYC).", "Together these used 3.2 vCPU-hours."]}}